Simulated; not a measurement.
{"formula": "Sr2VMoO6", "space_group": "Pmmm", "property": "relaxed structure and formation energy", "method": {"name": "r²SCAN+U (U = 1 eV on V and 2.7 eV on Mo)", "program": "our DFT code", "known_error": "On oxides and halides with a U in our tests, it missed measured formation enthalpies by 0.03 eV per atom and volumes by 1% on average. Its competing phases and elements may have used any of our builds. Put on one zero, their energies agreed within 0.13 meV per atom in nine of ten, but about one magnetic run in fifty ended in another state."}, "notes": ["A learned potential took the relaxation's first steps, and DFT finished it. No distortion of lower symmetry was looked for, except any that an order of spins or orbitals brings, so the crystal may be unstable against one.", "The hull is built from a list of measured and predicted phases of these elements, in the same method. Most of those were relaxed by a learned potential and then loosely by DFT, which in a few left the potential's cell as it was.", "The energies of the metals with a U, and of O₂, F₂ and Cl₂, each have a shift that is fitted to measured formation enthalpies.", "A label such as V1 counts that element's sites, in the structure's order.", "The formation energy is relative to fcc Sr (ferromagnetic in r²SCAN, unlike the real metal; the moments lower that metal by about 8 meV per Sr atom), V's fitted energy, Mo's fitted energy and O₂'s fitted energy.", "In r²SCAN+U, our DFT code puts Mo₂O₃, of which our lists have no measured sample, 0.2 eV per Mo below a mixture of Mo and MoO₂, with the metal at its fitted energy. VASP, whose U acts on other orbitals, puts it 0.1 eV above. So the energy of a reaction in which trivalent Mo changes its valence is unsure by a few tenths of an eV per Mo, which can bear on the energy above the hull. The U also works against Mo–Mo bonds, and removes the pairs of MoO₂'s measured structure.", "Its gap is called direct or indirect in the zone of the magnetic cell, which is twice as large as the crystal's primitive cell and folds its bands.", "The gap in r²SCAN+U may be too narrow, but a U on Mo or W can also open a gap in a crystal that is really a metal.", "r²SCAN+U can choose the wrong magnetic order, or give one to a crystal that really has none."], "caution": "Some of these results are doubtful; see the notes after them.", "values": {"formation_energy_eV_per_atom": -2.782, "energy_above_hull_meV_per_atom": 25, "band_gap_eV": 0.07, "gap_is_direct": true, "least_direct_gap_eV": 0.07, "density_g_per_cm3": 5.67, "volume_Å3_per_atom": 12.24, "magnetic_order": "antiferromagnetic", "kind_of_order_is_decided_in_this_method": true, "net_moment_μB_per_formula_unit": 0.0, "dimensions_of_bonding": 3, "is_polar": false, "nearest_neighbours_Å": {"V–O": 1.85, "Mo–O": 1.89, "Sr–O": 2.73}, "neighbours": {"Sr": "12 O at 2.73 to 2.83 Å [SrO₁₂ cuboctahedron]", "V1": "6 O (2 at 1.85, 2 at 1.97 and 2 at 1.98 Å) [VO₆ octahedron]", "V2": "6 O (4 at 1.98 and 2 at 2.01 Å) [VO₆ octahedron]", "Mo1": "6 O (2 at 1.89, 2 at 1.98 and 2 at 1.99 Å) [MoO₆ octahedron]", "Mo2": "6 O (2 at 1.97, 2 at 1.98 and 2 at 2.05 Å) [MoO₆ octahedron]", "O1 and O4": "2 V at 1.98 Å (180° apart) and 4 Sr at 2.73 to 2.83 Å", "O2 and O3": "2 Mo at 1.98 Å (180° apart) and 4 Sr at 2.76 to 2.79 Å", "O5, O6, O7 and O8": "1 V at 1.85 to 2.01 Å, 1 Mo at 1.89 to 2.05 Å (V–O–Mo 180°) and 4 Sr at 2.75 to 2.82 Å"}, "shortest_distances_of_other_pairs_Å": {"Sr–V": 3.37, "Sr–Mo": 3.4, "Sr–Sr": 3.81, "V–Mo": 3.9, "V–V": 3.97, "Mo–Mo": 3.97}, "lowest_mixture_of_other_formulas": [{"formula": "Sr3V2O8", "space_group": "R-3m", "share_of_atoms": 0.65, "formation_energy_eV_per_atom": -3.057, "structure_is_from": "the Materials Project"}, {"formula": "SrMoO3", "space_group": "P-1", "share_of_atoms": 0.25, "formation_energy_eV_per_atom": -2.637, "structure_is_from": "the Materials Project"}, {"formula": "Mo2O3", "space_group": "R-3c", "share_of_atoms": 0.083, "formation_energy_eV_per_atom": -1.926, "structure_is_from": "OQMD"}, {"formula": "Mo", "share_of_atoms": 0.017}], "energy_above_that_mixture_meV_per_atom": 25}, "structure": {"cell": {"a": 3.966, "b": 7.803, "c": 7.911}, "sites": [["Sr", "4u", 0, 0.2441, 0.2472], ["V", "1b", 0.5, 0, 0], ["V", "1h", 0.5, 0.5, 0.5], ["Mo", "1d", 0.5, 0, 0.5], ["Mo", "1f", 0.5, 0.5, 0], ["O", "1a", 0, 0, 0], ["O", "1c", 0, 0, 0.5], ["O", "1e", 0, 0.5, 0], ["O", "1g", 0, 0.5, 0.5], ["O", "2o", 0.5, 0.2376, 0], ["O", "2p", 0.5, 0.2423, 0.5], ["O", "2s", 0.5, 0, 0.2485], ["O", "2t", 0.5, 0.5, 0.2495]], "relaxed_in": "r²SCAN+U (U = 1 eV on V and 2.7 eV on Mo)", "before_relaxation": {"source": "a calculated one from the Materials Project", "space_group": "Pmmm", "cell": {"a": 4.033, "b": 7.914, "c": 8.051}, "sites": [["Sr", "4u", 0, 0.2462, 0.2466], ["V", "1b", 0.5, 0, 0], ["V", "1h", 0.5, 0.5, 0.5], ["Mo", "1d", 0.5, 0, 0.5], ["Mo", "1f", 0.5, 0.5, 0], ["O", "1a", 0, 0, 0], ["O", "1c", 0, 0, 0.5], ["O", "1e", 0, 0.5, 0], ["O", "1g", 0, 0.5, 0.5], ["O", "2o", 0.5, 0.2362, 0], ["O", "2p", 0.5, 0.2475, 0.5], ["O", "2s", 0.5, 0, 0.2492], ["O", "2t", 0.5, 0.5, 0.2492]]}}, "notes_on_the_results": {"notes": ["Through its 12 O, Sr shares faces with 6 Sr, 4 V and 4 Mo, and corners with 12 Sr. Through its 6 O, each V shares faces with 8 Sr, and corners with 2 V (V–O–V 180°) and 4 Mo. Through its 6 O, each Mo shares faces with 8 Sr, and corners with 4 V and 2 Mo (Mo–O–Mo 180°).", "Another structure of this formula, one built by analogy with a form of Sr₂MnMoO₆, in space group I4/m, lies 17 meV per atom below the crystal. That structure has a formation energy of −2.799 eV per atom and 12.2 Å³ per atom, and is listed with 10 atoms in its primitive cell. On its own mesh of k-points, that structure's gap is 0.7 eV in r²SCAN+U (a full calculation may find another magnetic order, and a gap that differs by about 1 eV).", "The lowest calculated mixture of competing phases rests on the fitted energy of Mo, with which that metal's compounds are usually off by 0.1 eV for each of its atoms, and seldom by over 0.3. Alloys and other metal-rich compounds of Mo are left out in r²SCAN+U, and one of them might lower the mixture.", "Occupations of the d shells' natural orbitals, out of 1 for each spin, with U = 2.7 eV on Mo and 1 eV on V: V1, majority 0.98, 0.33, 0.30, 0.28 × 2 and minority 0.30, 0.26, 0.19 × 2, 0.15; V2, majority 0.91, 0.89, 0.29, 0.22, 0.17 and minority 0.24, 0.21, 0.13, 0.12, 0.11; Mo1, majority 0.96, 0.43, 0.41, 0.39, 0.35 and minority 0.37, 0.35, 0.31 × 2, 0.28; Mo2, majority 0.94, 0.93, 0.37, 0.33, 0.30 and minority 0.34, 0.32, 0.25, 0.24, 0.23.", "The electrons with a U may settle in several states, and this is the lowest that a search found in this cell."]}, "run_times": {"relaxation_and_ground_state": ["The learned potential PET-OMat, first guess at the structure, which DFT may not use (20 atoms): 11 s on 4 vCPUs (AMD EPYC).", "Our DFT code, r²SCAN+U single point, 7 runs (20 atoms): from 7 s (108 k-points, light settings) to 40 s (32 k-points, spin-polarised) on 4 vCPUs (AMD EPYC), summing to 2.7 min.", "Our DFT code, r²SCAN+U single point, 38 runs (spin-polarised): from 11 s (20 atoms, 108 k-points, light settings) to 2.0 min (40 atoms, 4×4×4 k-mesh, light settings) on 16 vCPUs (AMD EPYC), summing to 20 min.", "Our DFT code, r²SCAN+U search for the lowest filling of the orbitals, 2 runs (spin-polarised, light settings): 55 s (40 atoms, 8 k-points) and 7.3 min (20 atoms, 12 k-points) on 4 vCPUs (AMD EPYC).", "Our DFT code, r²SCAN+U relaxation, 9 runs (spin-polarised): from 58 s (40 atoms, 90 k-points, 2 steps) to 3.4 min (40 atoms, 90 k-points, 11 steps) on 16 vCPUs, summing to 16 min.", "Our DFT code, r²SCAN+U single point, 3 runs (40 atoms, spin-polarised, light settings): from 32 s (54 k-points) to 51 s (64 k-points) on 16 vCPUs (AMD EPYC), summing to 2.2 min.", "Our DFT code, r²SCAN+U single point with band energies, 2 runs (40 atoms, 200 k-points, spin-polarised): 67 s (bands at 9 k-points) and 2.5 min (bands at 92 k-points) on 16 vCPUs (AMD EPYC).", "Together these used 12 vCPU-hours."]}}